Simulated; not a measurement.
{"formula": "Rb2AgTaS4", "space_group": "Fddd", "property": "vacancy", "of": {"defect": "Rb vacancy", "charge": 0}, "method": {"name": "r²SCAN+rVV10 supercell, relaxed in a fixed cell", "program": "dft", "known_error": "In 25 pure metals the vacancy's energy was 0.3 eV from the measured one on average and up to 1.1 eV off, and five vacancies other than O's in compounds with a gap were 0.2 to 1.1 eV too low; no alloy or metallic compound was checked, and of magnetic compounds only two oxides, whose O vacancies were 0.3 and 0.9 eV too high."}, "notes": ["It is in a supercell of 64 atoms that repeats every 11.8 Å.", "In the compound the chemical potential of Rb is at most its element's, and wherever it is lower, the vacancy costs less by as much.", "This functional tends to spread holes that may really be localised, with a distortion and a deep level, and no starting structure was made to localise a single one.", "Only the neutral defect was calculated, though in a crystal with a gap a charged one may cost less.", "The values leave out spin–orbit coupling.", "The remaining notes are on the crystal's structure and ground state.", "r²SCAN+rVV10 puts Cu's and Ag's filled d levels too high, so such a compound's gap is typically 0.6 to 1.1 eV too narrow, and can close."], "values": {"formation_energy_with_its_atom_put_in_its_element_eV": 4.1, "the_same_with_no_atom_moved_eV": 4.23, "element_as": "bcc Rb (space group Im-3m)", "change_of_net_moment_muB": null}, "structure": {"origin_choice": 2, "cell": {"a": 5.923, "b": 13.451, "c": 23.282}, "sites": [["Rb", "16g", 0.125, 0.125, 0.4443], ["Ag", "8a", 0.125, 0.125, 0.125], ["Ta", "8b", 0.125, 0.125, 0.625], ["S", "32h", 0.09, 0.274, 0.9322]], "relaxed_in": "r²SCAN+rVV10", "starting_structure": "a measured one from the Crystallography Open Database"}, "ground_state": {"method": "r²SCAN+rVV10", "program": "dft", "energy_above_hull_meV_per_atom": 0, "magnetic_order": "none"}, "notes_on_the_results": {"notes": ["Relaxing moves the nearest atoms: 8 S by 0.02 to 0.13 Å outwards; 2 Ag by 0.02 Å inwards; 2 Ta by 0.03 Å outwards.", "It has no moment in this cell, where both spins share an odd number of electrons equally, though a lone vacancy would have at least one unpaired. The crystal's gap in r²SCAN+rVV10 is 2.81 eV, and the vacancy leaves 1.0 holes in the valence band or near it. Electrons or holes crowd the band of so small a cell, and an estimate of that, 0.03 eV, has been taken off the energy.", "A learned potential (PET-OMat) gave DFT its first guess, and found no other low minimum by pushing the atoms around this vacancy. From the undistorted crystal, DFT reached the same energy."]}, "run_times": {"this_property": ["The learned potential PET-OMat, relaxations of a supercell with a vacancy (63 atoms, 1 defect position): 35 s on 16 vCPUs (Intel Xeon).", "r²SCAN+rVV10 relaxation in a fixed cell, 3 runs (6 k-points): from 38 s (63 atoms, 5 steps) to 89 s (64 atoms, 5 steps) on 16 vCPUs (Intel Xeon), summing to 3.0 min.", "r²SCAN+rVV10 single point, 6 runs (63 atoms): from 33 s (8 k-points) to 62 s (6 k-points, spin-polarised) on 16 vCPUs (Intel Xeon), summing to 5.2 min.", "r²SCAN+rVV10 single point, 2 runs (16 atoms): 20 s (24 k-points) and 28 s (32 k-points) on 4 vCPUs.", "Together these used 2.4 vCPU-hours.", "Its runs, timed or not, include those on the perfect crystal, but not any shared ones behind its element's energy."]}}